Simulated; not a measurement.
{"formula": "Na3Mg2UTe6", "space_group": "C2/m", "property": "lattice thermal conductivity", "of": {"temperature_K": 300}, "method": {"name": "the phonons' Boltzmann equation with three-phonon, four-phonon and isotope scattering but none by spins, and wave-like tunnelling between branches, on forces from r²SCAN+rVV10", "program": "The DFT code, phono3py 4.13 and FourPhonon 1.3, with our own scripts for the force constants", "known_error": "In our test of r²SCAN near 300 K on 7 crystals with such strongly damped phonons, it was typically a factor of 1.4 from the measured value, and mostly too low. None of those was a metal or a magnet, or held hydrogen."}, "notes": ["The crystal is taken as perfectly ordered, and any mixing of its elements on one kind of site, as in a solid solution, would usually lower the conductivity, and greatly if their masses differ widely.", "The conductivity is a mean over directions, for the perfect lattice as it is at 0 K, whether or not that survives to this temperature.", "The strongest bonds set the cubic forces' share, which says little of a loosely held atom.", "The carriers' medians are weighted by the heat that each mode carries, and that of the free path needn't be the product of the other two. These medians follow whichever modes still carry the heat, so more scattering can raise them.", "Branches are counted from the lowest at each wavevector.", "The phonons' mesh has 810 wavevectors, and a listed mode's share of the heat is that of all its equivalent wavevectors together. The modes nearest Γ also stand for the longer waves that the mesh misses, so their shares, and those of the lowest frequencies, depend on the mesh.", "Tunnelling between branches is in the conductivity, and is left out of the shares of the heat and of the medians.", "An element's sites are numbered in the order in which the structure lists them.", "The heat capacity and the diffusivity too are the vibrations' alone.", "Wavevectors q are in the reciprocal axes of the conventional cell.", "The vibrations are calculated without spin–orbit coupling, which can shift them with such heavy atoms.", "The remaining notes are on the crystal's structure and ground state.", "A partly filled 5f shell has several states in r²SCAN, and a calculation can end in one that is up to 0.1 eV per atom above the lowest, with another gap and another ranking of the magnetic orders.", "The ground state's moments on uranium are the spins alone, without the orbital moments that spin–orbit coupling brings. The real moments on uranium, and their order, may be quite different, or they may vanish.", "With moments on an open 5f shell, the gap in r²SCAN+rVV10 was typically one to two thirds of HSE06's in our tests, both without spin–orbit coupling, which may narrow them.", "r²SCAN+rVV10 can choose the wrong magnetic order, or give one to a crystal that really has none."], "caution": "Some of these results are doubtful; see the notes after them.", "values": {"conductivity_W_per_m_K": 1.0, "conductivity_by_axis_W_per_m_K": {"a": 1.2, "b": 1.1, "c": 0.91}, "principal_conductivities_W_per_m_K": [0.84, 1.1, 1.2], "isotopically_pure_conductivity_W_per_m_K": 1.1, "conductivity_in_100_nm_grains_W_per_m_K": 0.86, "conductivity_by_axis_within_one_100_nm_grain_W_per_m_K": {"a": 0.96, "b": 0.93, "c": 0.73}, "frequency_below_which_heat_is_carried_in_100_nm_grains_cm-1": {"50%": 38, "90%": 76}, "percent_of_heat_by_the_lowest_three_branches_in_100_nm_grains": 67, "lattice_thermal_diffusivity_mm2_per_s": 0.77, "isochoric_heat_capacity_MJ_per_m3_K": 1.37, "heat_carriers": {"median_free_path_nm": 14, "median_speed_km_per_s": 1.5, "median_lifetime_ps": 9.5, "percent_of_heat_capacity_that_carries_half_the_heat": 1.6}, "frequency_below_which_heat_is_carried_cm-1": {"50%": 35, "90%": 72}, "percent_of_heat_by_frequency_cm-1": {"0 to 10": 5, "10 to 20": 20, "20 to 30": 15, "30 to 40": 20, "40 to 50": 13, "50 to 60": 9, "60 to 70": 6, "70 to 80": 4, "80 to 90": 1, "90 to 100": 1, "over 100": 4}, "percent_of_heat_by_branch": {"1": 30, "2": 17, "3": 27, "4": 4, "5": 3, "6": 4, "7 to 36": 16}, "modes_that_carry_the_most_heat": [{"branch": 3, "at": "q = (1/9, 0, 0)", "equivalent_wavevectors": 2, "frequency_cm-1": 17, "speed_km_per_s": 3.2, "lifetime_ps": 51, "percent_of_heat": 3.0}, {"branch": 3, "at": "q = (0, 0, 1/9)", "equivalent_wavevectors": 2, "frequency_cm-1": 15, "speed_km_per_s": 2.9, "lifetime_ps": 59, "percent_of_heat": 2.7}, {"branch": 1, "at": "q = (0, 1/5, 1/9)", "equivalent_wavevectors": 4, "frequency_cm-1": 12, "speed_km_per_s": 1.7, "lifetime_ps": 66, "percent_of_heat": 1.8}, {"branch": 2, "at": "q = (1/9, 0, −1/9)", "equivalent_wavevectors": 2, "frequency_cm-1": 10, "speed_km_per_s": 1.6, "lifetime_ps": 110, "percent_of_heat": 1.7}, {"branch": 3, "at": "q = (0, 1/5, 0)", "equivalent_wavevectors": 2, "frequency_cm-1": 18, "speed_km_per_s": 3.3, "lifetime_ps": 23, "percent_of_heat": 1.5}, {"branch": 1, "at": "q = (1/9, 1/5, 0)", "equivalent_wavevectors": 4, "frequency_cm-1": 12, "speed_km_per_s": 1.6, "lifetime_ps": 52, "percent_of_heat": 1.4}, {"branch": 1, "at": "q = (0, 1/5, 0)", "equivalent_wavevectors": 2, "frequency_cm-1": 8, "speed_km_per_s": 1.6, "lifetime_ps": 89, "percent_of_heat": 1.4}, {"branch": 1, "at": "q = (1/9, 0, −1/9)", "equivalent_wavevectors": 2, "frequency_cm-1": 9, "speed_km_per_s": 1.5, "lifetime_ps": 100, "percent_of_heat": 1.3}], "heat_capacity_weighted_anharmonic_linewidth_percent_of_frequency": 4.6, "cubic_forces_at_classical_thermal_displacements_percent_of_harmonic": 23, "four_phonon_percent_of_heat_carrying_phonons_scattering": 10, "tunnelling_percent_of_conductivity": 13}, "structure": {"cell": {"a": 7.417, "b": 12.836, "c": 7.817, "beta": 108.43}, "sites": [["Na", "2a", 0, 0, 0], ["Na", "4g", 0, 0.3355, 0], ["Mg", "4h", 0, 0.1671, 0.5], ["U", "2d", 0, 0.5, 0.5], ["Te", "4i", 0.2402, 0, 0.7257], ["Te", "8j", 0.243, 0.3326, 0.7277]], "relaxed_in": "r²SCAN+rVV10", "starting_structure": "a calculated one from the Alexandria database"}, "ground_state": {"method": "r²SCAN+rVV10", "program": "dft", "energy_above_hull_meV_per_atom": 11, "magnetic_order": "antiferromagnetic"}, "notes_on_the_results": {"notes": ["The force constants were fitted to the forces in 58 randomly displaced supercells, without the long-range forces of Born charges, which couldn't be calculated.", "The direction of the lowest principal value lies 8° from the normal to a and b.", "The forces are those of the antiferromagnetic state that was calculated, at 0 K. Its spins then have less symmetry than the crystal, so the fit averages the force constants over their domains, and misses the harmonic forces by 1.2%. Heat that the spins carry is left out, and so is their scattering of phonons. That scattering would lower the lattice's part, above all where the spins are disordered. In our test at 300 K, MnF₂, MnO and MnTe, and NiO and Fe₂O₃ with a U, came out at 0.7 to 1.4 times their measured conductivities, but Cr₂O₃ at 3.4 times.", "The conductivity would be 11% higher without four-phonon scattering, and unchanged in the relaxation-time approximation.", "Our own correction for the longest sound waves, which phono3py's mesh samples poorly, gives 8% of the conductivity.", "The grains' walls are taken to scatter every phonon. The conductivity in grains includes 0.14 W/(m K) of tunnelling, which was calculated again with the walls' scattering added to the modes' widths. The values by axis within one grain include tunnelling.", "Tunnelling isn't calculated again for the mean values without four-phonon scattering and with one isotope of each element, but is held at 0.14 W/(m K).", "By the fitted force constants, the lowest optical mode at Γ is 62 cm⁻¹, with 86% of its kinetic energy on Te (43% on Te2 and 42% on Te1); and the lowest mode of the waves that double the cell, at q = (0, 0, 1/2), is 32 cm⁻¹, moving the atoms mostly along a, with 66% of its kinetic energy on Te (44% on Te2 and 22% on Te1) and 30% on U. Under 40 cm⁻¹ the fit can be off by tens of cm⁻¹, and can hide a weak instability. A mode can be low because its atoms are heavy, so these shares needn't show which atom is held most loosely.", "At 300 K its phonons are strongly damped. Heat then also shifts their frequencies, which is left out, and can change the value by a third or more.", "A separate calculation of its harmonic spectrum, by frozen waves, found no imaginary mode at its own wavevectors."]}, "run_times": {"this_property": ["Drawing of randomly displaced supercells: 2 s on 4 vCPUs (AMD EPYC).", "r²SCAN+rVV10 single point, 62 runs (spin-polarised): from 44 s (120 atoms, 2 k-points) to 9.9 min (120 atoms, 2×2×2 k-mesh) on 16 vCPUs, summing to 2.8 h.", "PBEsol+U single point, 3 runs (24 atoms, spin-polarised): from 35 s (18 k-points) to 12 min (160 k-points) on 16 vCPUs (Intel Xeon), summing to 14 min.", "PBEsol+U single point, 2 runs (24 atoms, 12 k-points, spin-polarised, light settings): 73 s to 6.5 min each on 4 vCPUs (Intel Xeon).", "PBEsol+U search for the lowest filling of the orbitals, 2 runs (24 atoms, 4 k-points, spin-polarised, light settings): 4.3 to 5.6 min each on 4 vCPUs (Intel Xeon).", "PBEsol+U relaxation, with its SCF unconverged (24 atoms, 75 k-points, spin-polarised): 9.0 min on 16 vCPUs (Intel Xeon).", "PBEsol+U relaxation (24 atoms, 75 k-points, spin-polarised, 7 steps): 37 min on 32 vCPUs (Intel Xeon).", "PBEsol+U single point with band energies, 2 runs (24 atoms, 160 k-points, spin-polarised): 3.5 min (bands at 29 k-points) and 3.7 min (bands at 200 k-points) on 16 vCPUs.", "phono3py and FourPhonon, phonon Boltzmann transport with three-phonon scattering and randomly sampled four-phonon processes, after a fit of force constants to given forces (12 atoms, 810 three-phonon q-points): 6.2 min on 16 vCPUs (AMD EPYC).", "Together these used 75 vCPU-hours."]}}